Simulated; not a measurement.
{"series": "On fluorinated α-Al₂O₃(0001), with 15.3 F per nm², one Al atom takes one NMe₂ after another", "what_changes": "their number", "about": "These values are gathered from the members' own records, and the series may have further members that aren't given here. A pair of members is compared in the methods that have both. The methods disagree on it if two put it in opposite orders, each by more than any stated margin, and it's otherwise too close to tell if one is within that margin. Signs are counted likewise. A percentage is null where the mean size is within the margin. Agreement between methods doesn't show that they're right.", "quantities": [{"quantity": "the energy to take up the last ligand from its acid, in eV", "methods_and_checks": ["A model of a step in thermal atomic layer etching. Materials and reagents are varied systematically, so this pair needn't be a known or workable etch. Each value is the energy of its equation's right side less the left, so a large positive one is a very unfavourable step. What isn't in square brackets is a gas. Each gas is the one written molecule, though some would condense or form dimers, as those of Al and Ga do strongly. Plane-wave PAW DFT, with no zero-point terms. Learned potentials proposed the structures, r²SCAN+rVV10 converged them, and any other method is a single point on those. RPBE has no dispersion term, so can put a state that dispersion binds, as it does a large adsorbed molecule, far too high. This sort missed our check against the temperatures at which chlorosilanes and TiCl₄ begin to etch fluoride powders, which tests only an order. Over 17 cases, the energy of an atom's whole removal from one flat face in r²SCAN+rVV10 put 28 of 38 like pairs (74%) in the measured order, where the mark was 75% and chance gives 50%. Those cases rest on seven slabs, and no other ligand or sort of surface was tested. With two or more ligands on the atom, one search alone can miss a far lower form. "], "members": [{"member": "1", "note": "[surface] + HNMe₂ → [Al with 1 NMe₂] + HF. NMe₂ is dimethylamide. Its own record lists a doubt.", "r²SCAN+rVV10": 2.0, "HSE06-D3(BJ)": 1.82, "rev-vdW-DF2": 1.97, "RPBE": 2.78, "ωB97M-V": 1.87}, {"member": "2", "note": "[Al with 1 NMe₂] + HNMe₂ → [Al with 2 NMe₂] + HF. With 2 NMe₂, 1 of the surface's own O has changed site. That state's energy includes this, on which the methods can differ much. With 2 NMe₂, the Al atom has moved 2.7 Å from its site, and is already partly removed. NMe₂ is dimethylamide. By a learned potential, the surface with 2 NMe₂ on its Al atom and 2 F fewer is metastable by about 0.4 eV. Its own record lists a doubt.", "r²SCAN+rVV10": 2.7, "HSE06-D3(BJ)": 2.62, "rev-vdW-DF2": 2.27, "RPBE": 1.95, "ωB97M-V": 2.55}, {"member": "3", "note": "[Al with 2 NMe₂] + HNMe₂ → [Al with 3 NMe₂] + HF. With 2 NMe₂, 1 of the surface's own O has changed site. That state's energy includes this, on which the methods can differ much. With 2 NMe₂, the Al atom has moved 2.7 Å from its site, and is already partly removed. With 3 NMe₂, the Al atom has moved 3.7 Å from its site, and is already partly removed. NMe₂ is dimethylamide. By a learned potential, the surface with 2 NMe₂ on its Al atom and 2 F fewer is metastable by about 0.4 eV. Its own record lists a doubt.", "r²SCAN+rVV10": 2.21, "HSE06-D3(BJ)": 1.94, "rev-vdW-DF2": 1.96, "RPBE": 2.21, "ωB97M-V": 2.09}], "agreement": {"margin": 0.03, "all methods but RPBE": {"on_each_member's_sign": {"agree": 3, "disagree": 0}, "on_each_pair's_order": {"agree": 2, "disagree": 0, "too_close_to_tell": 1}}, "all methods": {"on_each_member's_sign": {"agree": 3, "disagree": 0}, "on_each_pair's_order": {"agree": 0, "disagree": 3}}, "HSE06-D3(BJ) against r²SCAN+rVV10": {"on_each_member's_sign": {"agree": 3, "disagree": 0}, "on_each_pair's_order": {"agree": 3, "disagree": 0}, "mean_difference": -0.177, "mean_absolute_difference_as_percent_of_the_mean_size": 7.7, "mean_absolute_difference_in_changes_between_members_as_percent_of_their_mean_size": 27.1}, "rev-vdW-DF2 against r²SCAN+rVV10": {"on_each_member's_sign": {"agree": 3, "disagree": 0}, "on_each_pair's_order": {"agree": 2, "disagree": 0, "too_close_to_tell": 1}, "mean_difference": -0.237, "mean_absolute_difference_as_percent_of_the_mean_size": 10.3, "mean_absolute_difference_in_changes_between_members_as_percent_of_their_mean_size": 57.1}, "ωB97M-V against r²SCAN+rVV10": {"on_each_member's_sign": {"agree": 3, "disagree": 0}, "on_each_pair's_order": {"agree": 3, "disagree": 0}, "mean_difference": -0.133, "mean_absolute_difference_as_percent_of_the_mean_size": 5.8, "mean_absolute_difference_in_changes_between_members_as_percent_of_their_mean_size": 4.3}, "RPBE against r²SCAN+rVV10": {"on_each_member's_sign": {"agree": 3, "disagree": 0}, "on_each_pair's_order": {"agree": 0, "disagree": 3}, "mean_difference": 0.01, "mean_absolute_difference_as_percent_of_the_mean_size": 22.1, "mean_absolute_difference_in_changes_between_members_as_percent_of_their_mean_size": 218.6}}}, {"quantity": "the energy for the atom to leave with its ligands, in eV", "methods_and_checks": ["A model of a step in thermal atomic layer etching. Materials and reagents are varied systematically, so this pair needn't be a known or workable etch. Each value is the energy of its equation's right side less the left, so a large positive one is a very unfavourable step. What isn't in square brackets is a gas. Each gas is the one written molecule, though some would condense or form dimers, as those of Al and Ga do strongly. Plane-wave PAW DFT, with no zero-point terms. Learned potentials proposed the structures, r²SCAN+rVV10 converged them, and any other method is a single point on those. RPBE has no dispersion term, so can put a state that dispersion binds, as it does a large adsorbed molecule, far too high. This sort missed our check against the temperatures at which chlorosilanes and TiCl₄ begin to etch fluoride powders, which tests only an order. Over 17 cases, the energy of an atom's whole removal from one flat face in r²SCAN+rVV10 put 28 of 38 like pairs (74%) in the measured order, where the mark was 75% and chance gives 50%. Those cases rest on seven slabs, and no other ligand or sort of surface was tested. With two or more ligands on the atom, one search alone can miss a far lower form. "], "members": [{"member": "1", "note": "[Al with 1 NMe₂] → [vacancy] + AlF₂(NMe₂). Its own record lists a doubt.", "r²SCAN+rVV10": 3.75, "HSE06-D3(BJ)": 3.61, "rev-vdW-DF2": 2.88, "RPBE": 0.59, "ωB97M-V": 3.67}, {"member": "2", "note": "[Al with 2 NMe₂] → [vacancy] + AlF(NMe₂)₂. With 2 NMe₂, 1 of the surface's own O has changed site. That state's energy includes this, on which the methods can differ much. With 2 NMe₂, the Al atom has moved 2.7 Å from its site, and is already partly removed. By a learned potential, the surface with 2 NMe₂ on its Al atom and 2 F fewer is metastable by about 0.4 eV. Its own record lists a doubt.", "r²SCAN+rVV10": 2.17, "HSE06-D3(BJ)": 2.04, "rev-vdW-DF2": 1.67, "RPBE": -0.18, "ωB97M-V": 2.2}, {"member": "3", "note": "[Al with 3 NMe₂] → [vacancy] + Al(NMe₂)₃. With 3 NMe₂, the Al atom has moved 3.7 Å from its site, and is already partly removed. Its own record lists a doubt.", "r²SCAN+rVV10": 1.12, "HSE06-D3(BJ)": 1.2, "rev-vdW-DF2": 0.82, "RPBE": -1.1, "ωB97M-V": 1.24}], "agreement": {"margin": 0.03, "all methods but RPBE": {"on_each_member's_sign": {"agree": 3, "disagree": 0}, "on_each_pair's_order": {"agree": 3, "disagree": 0}}, "all methods": {"on_each_member's_sign": {"agree": 1, "disagree": 2}, "on_each_pair's_order": {"agree": 3, "disagree": 0}}, "HSE06-D3(BJ) against r²SCAN+rVV10": {"on_each_member's_sign": {"agree": 3, "disagree": 0}, "on_each_pair's_order": {"agree": 3, "disagree": 0}, "mean_difference": -0.0633, "mean_absolute_difference_as_percent_of_the_mean_size": 5.0, "mean_absolute_difference_in_changes_between_members_as_percent_of_their_mean_size": 8.4}, "rev-vdW-DF2 against r²SCAN+rVV10": {"on_each_member's_sign": {"agree": 3, "disagree": 0}, "on_each_pair's_order": {"agree": 3, "disagree": 0}, "mean_difference": -0.557, "mean_absolute_difference_as_percent_of_the_mean_size": 23.7, "mean_absolute_difference_in_changes_between_members_as_percent_of_their_mean_size": 21.7}, "ωB97M-V against r²SCAN+rVV10": {"on_each_member's_sign": {"agree": 3, "disagree": 0}, "on_each_pair's_order": {"agree": 3, "disagree": 0}, "mean_difference": 0.0233, "mean_absolute_difference_as_percent_of_the_mean_size": 3.3, "mean_absolute_difference_in_changes_between_members_as_percent_of_their_mean_size": 7.6}, "RPBE against r²SCAN+rVV10": {"on_each_member's_sign": {"agree": 1, "disagree": 2}, "on_each_pair's_order": {"agree": 3, "disagree": 0}, "mean_difference": -2.58, "mean_absolute_difference_as_percent_of_the_mean_size": 109.8, "mean_absolute_difference_in_changes_between_members_as_percent_of_their_mean_size": 35.7}}}, {"quantity": "the energy of the whole removal from this site, in eV", "methods_and_checks": ["A model of a step in thermal atomic layer etching. Materials and reagents are varied systematically, so this pair needn't be a known or workable etch. Each value is the energy of its equation's right side less the left, so a large positive one is a very unfavourable step. What isn't in square brackets is a gas. Each gas is the one written molecule, though some would condense or form dimers, as those of Al and Ga do strongly. Plane-wave PAW DFT, with no zero-point terms. Learned potentials proposed the structures, r²SCAN+rVV10 converged them, and any other method is a single point on those. RPBE has no dispersion term, so can put a state that dispersion binds, as it does a large adsorbed molecule, far too high. This sort missed our check against the temperatures at which chlorosilanes and TiCl₄ begin to etch fluoride powders, which tests only an order. Over 17 cases, the energy of an atom's whole removal from one flat face in r²SCAN+rVV10 put 28 of 38 like pairs (74%) in the measured order, where the mark was 75% and chance gives 50%. Those cases rest on seven slabs, and no other ligand or sort of surface was tested. With two or more ligands on the atom, one search alone can miss a far lower form. "], "members": [{"member": "1", "note": "[surface] + HNMe₂ → [vacancy] + AlF₂(NMe₂) + HF. Its own record lists a doubt.", "r²SCAN+rVV10": 5.75, "HSE06-D3(BJ)": 5.43, "rev-vdW-DF2": 4.85, "RPBE": 3.37, "ωB97M-V": 5.53}, {"member": "2", "note": "[surface] + 2 HNMe₂ → [vacancy] + AlF(NMe₂)₂ + 2 HF. Its own record lists a doubt.", "r²SCAN+rVV10": 6.87, "HSE06-D3(BJ)": 6.48, "rev-vdW-DF2": 5.92, "RPBE": 4.55, "ωB97M-V": 6.62}, {"member": "3", "note": "[surface] + 3 HNMe₂ → [vacancy] + Al(NMe₂)₃ + 3 HF. Its own record lists a doubt.", "r²SCAN+rVV10": 8.03, "HSE06-D3(BJ)": 7.58, "rev-vdW-DF2": 7.03, "RPBE": 5.84, "ωB97M-V": 7.75}], "agreement": {"margin": 0.03, "all methods but RPBE": {"on_each_member's_sign": {"agree": 3, "disagree": 0}, "on_each_pair's_order": {"agree": 3, "disagree": 0}}, "all methods": {"on_each_member's_sign": {"agree": 3, "disagree": 0}, "on_each_pair's_order": {"agree": 3, "disagree": 0}}, "HSE06-D3(BJ) against r²SCAN+rVV10": {"on_each_member's_sign": {"agree": 3, "disagree": 0}, "on_each_pair's_order": {"agree": 3, "disagree": 0}, "mean_difference": -0.387, "mean_absolute_difference_as_percent_of_the_mean_size": 5.6, "mean_absolute_difference_in_changes_between_members_as_percent_of_their_mean_size": 5.7}, "rev-vdW-DF2 against r²SCAN+rVV10": {"on_each_member's_sign": {"agree": 3, "disagree": 0}, "on_each_pair's_order": {"agree": 3, "disagree": 0}, "mean_difference": -0.95, "mean_absolute_difference_as_percent_of_the_mean_size": 13.8, "mean_absolute_difference_in_changes_between_members_as_percent_of_their_mean_size": 4.4}, "ωB97M-V against r²SCAN+rVV10": {"on_each_member's_sign": {"agree": 3, "disagree": 0}, "on_each_pair's_order": {"agree": 3, "disagree": 0}, "mean_difference": -0.25, "mean_absolute_difference_as_percent_of_the_mean_size": 3.6, "mean_absolute_difference_in_changes_between_members_as_percent_of_their_mean_size": 2.6}, "RPBE against r²SCAN+rVV10": {"on_each_member's_sign": {"agree": 3, "disagree": 0}, "on_each_pair's_order": {"agree": 3, "disagree": 0}, "mean_difference": -2.3, "mean_absolute_difference_as_percent_of_the_mean_size": 33.4, "mean_absolute_difference_in_changes_between_members_as_percent_of_their_mean_size": 8.3}}}, {"quantity": "the energy to take up the last ligand from another reagent, in eV", "methods_and_checks": ["A model of a step in thermal atomic layer etching. Materials and reagents are varied systematically, so this pair needn't be a known or workable etch. Each value is the energy of its equation's right side less the left, so a large positive one is a very unfavourable step. What isn't in square brackets is a gas. Each gas is the one written molecule, though some would condense or form dimers, as those of Al and Ga do strongly. Plane-wave PAW DFT, with no zero-point terms. Learned potentials proposed the structures, r²SCAN+rVV10 converged them, and any other method is a single point on those. RPBE has no dispersion term, so can put a state that dispersion binds, as it does a large adsorbed molecule, far too high. This sort missed our check against the temperatures at which chlorosilanes and TiCl₄ begin to etch fluoride powders, which tests only an order. Over 17 cases, the energy of an atom's whole removal from one flat face in r²SCAN+rVV10 put 28 of 38 like pairs (74%) in the measured order, where the mark was 75% and chance gives 50%. Those cases rest on seven slabs, and no other ligand or sort of surface was tested. With two or more ligands on the atom, one search alone can miss a far lower form. "], "members": [{"member": "1", "note": "[surface] + Ga(NMe₂)₃ → [Al with 1 NMe₂] + GaF(NMe₂)₂. Its own record lists a doubt.", "r²SCAN+rVV10": 1.27, "HSE06-D3(BJ)": 1.14, "rev-vdW-DF2": 1.28, "RPBE": 1.87, "ωB97M-V": 1.17}, {"member": "2", "note": "[Al with 1 NMe₂] + Ga(NMe₂)₃ → [Al with 2 NMe₂] + GaF(NMe₂)₂. With 2 NMe₂, 1 of the surface's own O has changed site. That state's energy includes this, on which the methods can differ much. With 2 NMe₂, the Al atom has moved 2.7 Å from its site, and is already partly removed. By a learned potential, the surface with 2 NMe₂ on its Al atom and 2 F fewer is metastable by about 0.4 eV. Its own record lists a doubt.", "r²SCAN+rVV10": 1.96, "HSE06-D3(BJ)": 1.94, "rev-vdW-DF2": 1.58, "RPBE": 1.04, "ωB97M-V": 1.86}, {"member": "3", "note": "[Al with 2 NMe₂] + Ga(NMe₂)₃ → [Al with 3 NMe₂] + GaF(NMe₂)₂. With 2 NMe₂, 1 of the surface's own O has changed site. That state's energy includes this, on which the methods can differ much. With 2 NMe₂, the Al atom has moved 2.7 Å from its site, and is already partly removed. With 3 NMe₂, the Al atom has moved 3.7 Å from its site, and is already partly removed. By a learned potential, the surface with 2 NMe₂ on its Al atom and 2 F fewer is metastable by about 0.4 eV. Its own record lists a doubt.", "r²SCAN+rVV10": 1.47, "HSE06-D3(BJ)": 1.26, "rev-vdW-DF2": 1.27, "RPBE": 1.3, "ωB97M-V": 1.39}], "agreement": {"margin": 0.03, "all methods but RPBE": {"on_each_member's_sign": {"agree": 3, "disagree": 0}, "on_each_pair's_order": {"agree": 2, "disagree": 0, "too_close_to_tell": 1}}, "all methods": {"on_each_member's_sign": {"agree": 3, "disagree": 0}, "on_each_pair's_order": {"agree": 0, "disagree": 3}}, "HSE06-D3(BJ) against r²SCAN+rVV10": {"on_each_member's_sign": {"agree": 3, "disagree": 0}, "on_each_pair's_order": {"agree": 3, "disagree": 0}, "mean_difference": -0.12, "mean_absolute_difference_as_percent_of_the_mean_size": 7.7, "mean_absolute_difference_in_changes_between_members_as_percent_of_their_mean_size": 27.5}, "rev-vdW-DF2 against r²SCAN+rVV10": {"on_each_member's_sign": {"agree": 3, "disagree": 0}, "on_each_pair's_order": {"agree": 2, "disagree": 0, "too_close_to_tell": 1}, "mean_difference": -0.19, "mean_absolute_difference_as_percent_of_the_mean_size": 12.6, "mean_absolute_difference_in_changes_between_members_as_percent_of_their_mean_size": 56.5}, "ωB97M-V against r²SCAN+rVV10": {"on_each_member's_sign": {"agree": 3, "disagree": 0}, "on_each_pair's_order": {"agree": 3, "disagree": 0}, "mean_difference": -0.0933, "mean_absolute_difference_as_percent_of_the_mean_size": 6.0, "mean_absolute_difference_in_changes_between_members_as_percent_of_their_mean_size": 2.9}, "RPBE against r²SCAN+rVV10": {"on_each_member's_sign": {"agree": 3, "disagree": 0}, "on_each_pair's_order": {"agree": 0, "disagree": 3}, "mean_difference": -0.163, "mean_absolute_difference_as_percent_of_the_mean_size": 36.0, "mean_absolute_difference_in_changes_between_members_as_percent_of_their_mean_size": 220.3}}}, {"quantity": "the energy of the whole removal from this site by that reagent, in eV", "methods_and_checks": ["A model of a step in thermal atomic layer etching. Materials and reagents are varied systematically, so this pair needn't be a known or workable etch. Each value is the energy of its equation's right side less the left, so a large positive one is a very unfavourable step. What isn't in square brackets is a gas. Each gas is the one written molecule, though some would condense or form dimers, as those of Al and Ga do strongly. Plane-wave PAW DFT, with no zero-point terms. Learned potentials proposed the structures, r²SCAN+rVV10 converged them, and any other method is a single point on those. RPBE has no dispersion term, so can put a state that dispersion binds, as it does a large adsorbed molecule, far too high. This sort missed our check against the temperatures at which chlorosilanes and TiCl₄ begin to etch fluoride powders, which tests only an order. Over 17 cases, the energy of an atom's whole removal from one flat face in r²SCAN+rVV10 put 28 of 38 like pairs (74%) in the measured order, where the mark was 75% and chance gives 50%. Those cases rest on seven slabs, and no other ligand or sort of surface was tested. With two or more ligands on the atom, one search alone can miss a far lower form. "], "members": [{"member": "1", "note": "[surface] + Ga(NMe₂)₃ → [vacancy] + AlF₂(NMe₂) + GaF(NMe₂)₂. Its own record lists a doubt.", "r²SCAN+rVV10": 5.01, "HSE06-D3(BJ)": 4.75, "rev-vdW-DF2": 4.16, "RPBE": 2.46, "ωB97M-V": 4.84}, {"member": "2", "note": "[surface] + 2 Ga(NMe₂)₃ → [vacancy] + AlF(NMe₂)₂ + 2 GaF(NMe₂)₂. Its own record lists a doubt.", "r²SCAN+rVV10": 5.4, "HSE06-D3(BJ)": 5.12, "rev-vdW-DF2": 4.53, "RPBE": 2.73, "ωB97M-V": 5.23}, {"member": "3", "note": "[surface] + 3 Ga(NMe₂)₃ → [vacancy] + Al(NMe₂)₃ + 3 GaF(NMe₂)₂. Its own record lists a doubt.", "r²SCAN+rVV10": 5.83, "HSE06-D3(BJ)": 5.53, "rev-vdW-DF2": 4.95, "RPBE": 3.1, "ωB97M-V": 5.66}], "agreement": {"margin": 0.03, "all methods but RPBE": {"on_each_member's_sign": {"agree": 3, "disagree": 0}, "on_each_pair's_order": {"agree": 3, "disagree": 0}}, "all methods": {"on_each_member's_sign": {"agree": 3, "disagree": 0}, "on_each_pair's_order": {"agree": 3, "disagree": 0}}, "HSE06-D3(BJ) against r²SCAN+rVV10": {"on_each_member's_sign": {"agree": 3, "disagree": 0}, "on_each_pair's_order": {"agree": 3, "disagree": 0}, "mean_difference": -0.28, "mean_absolute_difference_as_percent_of_the_mean_size": 5.2, "mean_absolute_difference_in_changes_between_members_as_percent_of_their_mean_size": 4.9}, "rev-vdW-DF2 against r²SCAN+rVV10": {"on_each_member's_sign": {"agree": 3, "disagree": 0}, "on_each_pair's_order": {"agree": 3, "disagree": 0}, "mean_difference": -0.867, "mean_absolute_difference_as_percent_of_the_mean_size": 16.0, "mean_absolute_difference_in_changes_between_members_as_percent_of_their_mean_size": 3.7}, "ωB97M-V against r²SCAN+rVV10": {"on_each_member's_sign": {"agree": 3, "disagree": 0}, "on_each_pair's_order": {"agree": 3, "disagree": 0}, "mean_difference": -0.17, "mean_absolute_difference_as_percent_of_the_mean_size": 3.1, "mean_absolute_difference_in_changes_between_members_as_percent_of_their_mean_size": 0.0}, "RPBE against r²SCAN+rVV10": {"on_each_member's_sign": {"agree": 3, "disagree": 0}, "on_each_pair's_order": {"agree": 3, "disagree": 0}, "mean_difference": -2.65, "mean_absolute_difference_as_percent_of_the_mean_size": 49.0, "mean_absolute_difference_in_changes_between_members_as_percent_of_their_mean_size": 22.0}}}]}